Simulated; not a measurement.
{"property": "capture of carriers at a defect's level", "host": "bixbyite Y₂O₃", "formula": "Y2O3", "space_group": "Ia-3", "defect": "Ca on a site of Y", "symbol": "Ca_Y", "level": "(0/-1)", "lies_on": "site 1 of Y's 2 kinds (6 O at a mean 2.28 Å in the crystal)", "series": ["Capture at the levels of Ca_Y in bixbyite Y₂O₃", "Capture at the (0/-1) level of Ca_Y in bixbyite Y₂O₃, alone and with a neighbouring defect", "Capture at the (0/-1) level of defects on a site of Y in bixbyite Y₂O₃", "Capture at the (0/-1) level of Ca on a cation's site, in several hosts"], "method": "Every value is calculated by DFT, and not measured, in our plane-wave PAW DFT code. Each is under its method's name: the screened hybrid HSE06; DD-r²SCAN, which is r²SCAN with a share of 1/ε∞ = 0.267 of unscreened exact exchange; the middle-range hybrid HISS; or plain r²SCAN, whose gap is too narrow. The cell has 160 sites, on r²SCAN's lattice, with one mean-value k-point and smooth cutoffs centred on 510 eV (HSE06 and HISS) and 540 eV (DD-r²SCAN and r²SCAN). Each charge's start came from a search of many sites, shapes and spins in r²SCAN and HSE06, on an earlier build. HSE06 relaxed those starts. To find two states that a downhill path joins, one charge's structure is then given the other charge and relaxed. Each method relaxed both states at those spins, and followed each along the line through the minima, with closed shells kept unpolarised. Lower electronic states were searched for at both minima's structures, and not at the other points. The points take a looser SCF tolerance than the default, which moved a test's energy by under 0.2 meV. Where the carrier leaves its orbital on the defect, the difference of the two curves is extended as a straight line. Levels have Kumagai and Oba's correction (Phys. Rev. B 89, 195205), and count from that method's own band edges. The ions beyond the cell are added, as a second vibration that a point charge displaces, to the relaxation energies, Huang–Rhys factors, light, barriers and cross-sections. Cross-sections follow Alkauskas, Yan and Van de Walle (Phys. Rev. B 90, 075202), on each method's anharmonic curves. All take HSE06's electron–phonon coupling with the bands within 26 meV of the edge, uncorrected for the cell's charge, and a point charge's Sommerfeld factor at HSE06's harmonic mean mass. That analysis is by our own code. There is no spin–orbit coupling, dispersion term, vibrational entropy or narrowing of the gap by vibrations.", "lab_check": {"result": "This kind missed most of the marks that were set before it was compared with measurements. Only its levels passed. The figures are HSE06's, mostly for Si, Ge and GaN, and no gate oxide or silicon nitride was checked.", "levels": "Passed in HSE06 and DD-r²SCAN, and missed in the other two. 55 of 57 were found, and missed by 0.13 eV on average (10% of the gap), and by up to 0.67. DD-r²SCAN's missed by 0.13, HISS's by 0.18 and r²SCAN's by 0.28. Differences within a host missed by 0.14 eV, which is 90% of their mean size, though those over 0.2 eV had the right sign in 93% of pairs. The only three in oxides (Ga₂O₃ and ZnO) were all about 0.4 eV too shallow (34 to 71% of their depth). HSE06's gaps of GaN and AlN are 8% too narrow, and the other hybrids' 5 to 16% too wide. Oxides' gaps may be further off.", "relaxation_energies": "Missed. 20 were too large by 0.17 eV on average (53% of the measured mean), as an offset and not a factor, and the other hybrids' were larger still. In GaN about 0.07 eV of that comes from how the measured ones are defined. Changes within a host were good to 28%, and those over 0.1 eV had the right sign in 96% of pairs. Ten phonon energies were 37% too low, largely as they leave out the ions beyond the cell.", "light": "Missed. All 16 energies were too low, by 0.45 eV on average (17%; DD-r²SCAN's missed by 12% and HISS's by 11%) and by up to 1.3 in ZnO, though changes over 0.2 eV within a host all had the right sign. Ten widths in GaN were within 11% on average, but their order was unreliable.", "cross_sections": "Missed badly. 30 of 44 got a value. The 16 that release under three times their relaxation energy were off by a median factor of 10, and by up to 10⁵. The other 14 were off by a median factor of about 6,000, and by up to 10¹⁰ or more, nearly all too low, as were all 7 at attractive centres.", "barriers": "Missed. The cross-sections' own had a value for only 11, which missed by 0.02 eV on average, or as much as their size. Of the 16 classical barriers on the curves, 8 were under 0.1 eV, and the rest were 0.12 to 2.3 eV. So a high barrier or a small cross-section here doesn't show that the real capture is slow."}, "known_error": "A random sample, of 69 levels of 25 defects, was repeated in HSE06 in a cell about twice as large, at one k-point. In gaps over 2 eV the levels moved by 0.3% of the gap on average, the relaxation energies by 1.5% of their mean and the barriers by 5% of theirs. In narrower gaps those were 1.3%, 7% and 27%, the last mostly in a few cases. Cross-sections typically moved under twofold, but at worst by over 10⁵ (in Ge). By the later, fuller set of those repeats, about one in nine distances between the minima, and one in seven Huang–Rhys factors, moved by 10% or more. Searching 26 crossings in all coordinates changed their barriers by about 20% of their mean, and lowered 5 by over 0.1 eV. In a small cell, VASP's HSE06 repeated 172 sums of the two relaxation energies to 0.3% of their mean in the wider gaps, and to 0.5% in the narrower. In one more it ended in another electronic state, and was 55% higher. A barrier that rests on an extended curve is rough. Searching 61 defects again, with three times the random moves, found a lower state at 7 of their 183 stable charges (4%).", "definitions": "Q is the mass-weighted distance along the straight line from the higher charge's minimum (x = 0) to the lower's (x = 1). A charge's relaxation energy is its energy at the other's structure above its own minimum. Its phonon energy is from the cell's curvature along Q about that minimum, and its Huang–Rhys factor counts the phonons in its relaxation. A barrier on the curves is the least classical energy at which the two states meet, with the carrier at its band's edge. Tunnelling or a crossing off the line can make a real activation energy far lower, and a repulsive centre's field adds to it. Marcus's is (released − λ)²/4λ, for the mean relaxation energy λ, where the two are within twofold. A capture is inverted if it releases more than the final charge's relaxation energy. Light's energies are vertical ones, between the level and that band's edge. They're given where they lie in the gap and both charges keep the carrier on the defect, and don't show that it glows. A width is at half height, for a Gaussian. It takes one vibration along the line for all those in the cell, and so is narrower than they would give wherever soft and stiff ones both take part. A cross-section is for direct capture by many phonons alone, into one final structure, and is the coefficient over √(3kT/m), with the density-of-states mass. It leaves out capture through excited or hydrogen-like states, other vibrations, Auger capture and light, so a real one can be far larger. The carrier is taken to be in its band, though many oxides trap holes by themselves. A host's atom between the sites, with an empty site beside it, has sometimes just swung aside by about 1 Å, with its bonds whole. A small v is a vacancy.", "notes_with_values_in_HSE06_unless_they_name_another_method": ["In this host HSE06 traps a hole with no defect, about 0.13 eV from its band's edge. So a defect binds one only by as much as its level is deeper than that.", "Some of these results are doubtful; see the notes after them."], "band_gap_eV": {"HSE06": 5.66, "DD-r²SCAN": 6.82, "HISS": 6.42, "r²SCAN": 4.67}, "level_above_valence_band_eV": {"HSE06": 0.61, "DD-r²SCAN": 1.35, "HISS": 1.14, "r²SCAN": 0.14}, "distance_between_the_minima_u½Å": {"HSE06": 2.66, "DD-r²SCAN": 2.85, "HISS": 2.9, "r²SCAN": 0.31}, "longest_move_of_an_atom_Å": {"HSE06": 0.15, "DD-r²SCAN": 0.16, "HISS": 0.17, "r²SCAN": 0.01}, "part_of_each_relaxation_energy_from_ions_beyond_the_cell_eV": 0.29, "states": [{"charge": 0, "net_spin_μB": 1, "structure_in_HSE06": "One Ca lies on a 6-fold site of Y, with 6 O at 2.29 to 2.52 Å.", "relaxation_is_a_rough_one_from_an_extended_curve_in": "HSE06, DD-r²SCAN, HISS and r²SCAN", "relaxation_energy_eV": {"HSE06": 1.0, "DD-r²SCAN": 1.21, "HISS": 1.3, "r²SCAN": 0.31}, "phonon_energy_meV": {"HSE06": 29, "DD-r²SCAN": 31, "HISS": 32, "r²SCAN": 34}, "Huang_Rhys_factor": {"HSE06": 28.0, "DD-r²SCAN": 33.0, "HISS": 36.0, "r²SCAN": 4.3}}, {"charge": -1, "net_spin_μB": 0, "structure_in_HSE06": "One Ca lies on a 6-fold site of Y, with 6 O at 2.38 Å.", "relaxation_energy_eV": {"HSE06": 1.26, "DD-r²SCAN": 1.41, "HISS": 1.46, "r²SCAN": 0.31}, "phonon_energy_meV": {"HSE06": 35, "DD-r²SCAN": 36, "HISS": 36, "r²SCAN": 42}, "Huang_Rhys_factor": {"HSE06": 31.0, "DD-r²SCAN": 35.0, "HISS": 37.0, "r²SCAN": 4.4}}], "electron_capture": {"reaction": "Ca_Y(0) + e⁻ → Ca_Y(-1)", "centre": "neutral", "energy_released_eV": {"HSE06": 5.05, "DD-r²SCAN": 5.47, "HISS": 5.28, "r²SCAN": 4.53}, "barrier_rests_on_an_extended_curve_in": "r²SCAN", "barrier_on_the_curves_eV": {"HSE06": "over 2.5", "DD-r²SCAN": "over 2.5", "HISS": "over 2.5", "r²SCAN": "over 2.5"}, "Marcus's_barrier_eV": {"HSE06": "over 2.5", "DD-r²SCAN": "over 2.5", "HISS": "over 2.5", "r²SCAN": "over 2.5"}, "emitted_light_eV": {"HSE06": 3.79, "DD-r²SCAN": 4.06, "HISS": 3.81, "r²SCAN": 4.22}, "its_width_at_0_K_eV": {"HSE06": 0.56, "DD-r²SCAN": 0.57, "HISS": 0.58, "r²SCAN": 0.35}, "doubts_on_the_cross_section": "In HSE06 the capture releases over three times its relaxation energy, where one vibration gives far too little, and other routes usually take over.", "direct_multiphonon_cross_section_at_300_K_cm²": {"HSE06": "under 1e-24", "DD-r²SCAN": "under 1e-24", "HISS": "under 1e-24", "r²SCAN": "under 1e-24"}, "in_HSE06": {"coupling_eV_per_u½Å": 0.0067, "coupling_taken_at": "Ca_Y(0)", "Sommerfeld_factor_at_300_K": 1.0}}, "hole_capture": {"reaction": "Ca_Y(-1) + h⁺ → Ca_Y(0)", "centre": "attractive", "energy_released_eV": {"HSE06": 0.61, "DD-r²SCAN": 1.35, "HISS": 1.14, "r²SCAN": 0.14}, "barrier_rests_on_an_extended_curve_in": "HSE06, DD-r²SCAN, HISS and r²SCAN", "barrier_on_the_curves_eV": {"HSE06": 0.04, "DD-r²SCAN": 0.01, "HISS": 0.01, "r²SCAN": 0.02}, "Marcus's_barrier_eV": {"HSE06": 0.06, "DD-r²SCAN": 0.0, "HISS": 0.01, "r²SCAN": 0.02}, "absorbed_light_that_frees_the_carrier_eV": {"HSE06": 1.87, "DD-r²SCAN": 2.75, "HISS": 2.61, "r²SCAN": 0.45}, "doubts_on_the_cross_section": "A value over 1.5e-14 cm² passes what s-wave scattering allows at 300 K, so it only shows that the capture is very fast.", "direct_multiphonon_cross_section_at_300_K_cm²": {"HSE06": 4.7e-14, "DD-r²SCAN": 2.4e-13, "HISS": 2e-13, "r²SCAN": 3.8e-15}, "its_range_among_the_hybrids_in_decades": 0.7, "in_HSE06": {"coupling_eV_per_u½Å": 0.018, "coupling_taken_at": "Ca_Y(0)", "Sommerfeld_factor_at_300_K": 20.0, "coefficient_at_300_K_cm³_per_s": 3.2e-07, "cross_section_cm²": {"150 K": 7e-14, "450 K": 3.7e-14}, "its_activation_energy_near_300_K_eV": -0.01}}, "agreement_between_methods": {"the_level_lies": {"in the gap's lower half": "HSE06, DD-r²SCAN, HISS and r²SCAN"}, "the_lower_barrier_on_the_curves_is": {"the hole's": "HSE06, DD-r²SCAN, HISS and r²SCAN"}, "the_electron's_capture_is": {"inverted": "HSE06, DD-r²SCAN, HISS and r²SCAN"}, "the_hole's_capture_is": {"not inverted": "HSE06, HISS and r²SCAN", "inverted": "DD-r²SCAN"}, "range_of_λ_among_the_hybrids_as_percent_of_its_mean": 20}, "atoms_in_HSE06": {"orbital_that_takes_the_carrier": "By Löwdin's projections at x = 0.5 and one k-point, which can make like atoms differ, it has 56% on O6 (mostly p), 8% on O9 (mostly p), 8% on O8 (mostly p) and 5% on O7 (mostly p), and 5% on the half of the atoms that is furthest from the defect.", "bonds_and_near_distances_that_change_most_Å_from_0_to_-1": ["Y1–O6 2.537 → 2.293", "Ca1–O6 2.516 → 2.376", "Y3–O11 2.247 → 2.353", "O10–Y1 2.167 → 2.271", "Y2–O6 2.316 → 2.220", "Y3–O6 2.303 → 2.209"], "columns": "atom | place at x = 0, in Å from the defect's middle | move to x = 1, in Å | moments at x = 0 and 1, in μB | Bader charges likewise", "nearest_atoms": ["Ca1 | 0.00 0.00 0.00 | 0.07 -0.06 -0.01 | 0.01 0.00 | 1.59 1.59", "O1 | -1.47 1.36 1.10 | 0.00 0.00 0.00 | 0.00 0.00 | -1.48 -1.49", "O2 | -1.03 -1.60 1.40 | -0.01 -0.01 0.01 | 0.00 0.00 | -1.49 -1.49", "O3 | -1.33 -1.17 -1.56 | -0.02 0.00 0.00 | 0.00 0.00 | -1.49 -1.49", "O4 | 1.48 1.04 1.51 | 0.02 0.01 0.02 | 0.00 0.00 | -1.49 -1.49", "O5 | 1.19 1.45 -1.45 | -0.01 0.04 0.01 | 0.02 0.00 | -1.48 -1.49", "O6 | 1.75 -1.43 -1.10 | -0.13 -0.04 -0.02 | 0.74 0.00 | -0.95 -1.49", "Y1 | -0.02 -2.74 -2.37 | 0.10 0.04 0.06 | 0.01 0.00 | 2.22 2.23", "Y2 | 2.43 0.05 -2.75 | -0.06 -0.10 0.10 | 0.00 0.00 | 2.23 2.23", "Y3 | 2.79 -3.14 0.04 | -0.07 0.09 -0.06 | 0.00 0.00 | 2.22 2.23", "O7 | 3.85 -1.45 1.01 | 0.04 0.01 0.03 | 0.04 0.00 | -1.47 -1.49", "O8 | 1.14 -1.53 -3.87 | -0.03 -0.02 -0.09 | 0.06 0.00 | -1.46 -1.49", "O9 | 1.46 -4.22 -1.50 | 0.00 -0.12 0.01 | 0.06 0.00 | -1.46 -1.49", "O10 | -0.98 -3.87 -3.94 | 0.01 -0.01 0.01 | 0.01 0.00 | -1.48 -1.49", "O11 | 4.02 -4.34 1.50 | -0.01 0.02 -0.01 | 0.00 0.00 | -1.49 -1.49"]}, "curves_in_HSE06": {"columns": "x | Q in u½Å | the cell's energy in eV above its own minimum, of Ca_Y(0) | of Ca_Y(-1). Brackets mark a point that the curve leaves out, as one charge's electrons are changing their state there or before it, and a dash one that wasn't obtained.", "points": ["-1.82 | -4.86 | 2.602 | 6.809", "-1.34 | -3.58 | 1.402 | 4.820", "-0.89 | -2.36 | 0.605 | 3.218", "-0.45 | -1.20 | 0.154 | 1.962", "0.00 | 0.00 | 0.000 | 0.967", "0.25 | 0.67 | 0.044 | 0.556", "0.50 | 1.33 | 0.165 | 0.253", "0.75 | 2.00 | (0.328) | 0.065", "1.00 | 2.66 | (0.418) | 0.000", "1.37 | 3.65 | (0.568) | 0.151", "1.73 | 4.61 | (1.017) | 0.616", "2.09 | 5.56 | – | 1.419", "2.44 | 6.51 | – | 2.623"]}, "host_crystal": {"primitive_cell_Å": ["5.3045 5.3045 5.3045", "5.3045 -5.3045 -5.3045", "-5.3045 5.3045 -5.3045"], "supercell_matrix": [[-1, 1, 0], [0, -1, 1], [1, 2, 1]], "nearest_image_Å": 15, "means_over_directions_in_r²SCAN": {"optical_permittivity": 3.75, "static_permittivity": 12.8, "mean_longitudinal_optical_phonon_meV": 74}, "masses_of_one_band_and_valley_in_HSE06": {"electron": {"density_of_states": 0.52, "harmonic_mean": 0.52}, "hole": {"density_of_states": 2.9, "harmonic_mean": 2.5}}}, "notes_on_the_results": {"notes_with_values_in_HSE06_unless_they_name_another_method": ["The search for starts, in HSE06 or r²SCAN, met a state well under its own lowest Ca_Y(0), at this charge or another, in which the host had rearranged further or another defect had formed. That state wasn't taken as a start.", "In r²SCAN the carrier's orbital reaches across much of the cell, so its values may depend on the cell's size."]}, "run_times": ["HSE06 relaxation and search for lower electronic states in our DFT code, 3 runs (160 atoms): 27 to 47 s each on one H100.", "HSE06 in our DFT code: both charges' relaxations, the points of both curves, and the searches for lower electronic states (160 atoms): 366 s on one H100.", "HSE06 relaxation of the perfect supercell, and band edges in the primitive cell, in our DFT code (160 atoms): 20 s on one H200.", "HSE06 electron–phonon couplings with the band edges in our DFT code (160 atoms): 234 s on one H100.", "DD-r²SCAN in our DFT code: both charges' relaxations, the points of both curves, and the searches for lower electronic states (160 atoms): 373 s on one H100.", "DD-r²SCAN relaxation of the perfect supercell, and band edges in the primitive cell, in our DFT code (160 atoms): 20 s on one H200.", "HISS in our DFT code: both charges' relaxations, the points of both curves, and the searches for lower electronic states (160 atoms): 353 s on one H100.", "HISS relaxation of the perfect supercell, and band edges in the primitive cell, in our DFT code (160 atoms): 37 s on one H200.", "r²SCAN in our DFT code: both charges' relaxations, the points of both curves, and the searches for lower electronic states (160 atoms): 1,092 s on 32 vCPUs (AMD EPYC 9755).", "r²SCAN relaxation of the perfect supercell, and band edges in the primitive cell, in our DFT code (160 atoms): 18 s on 32 vCPUs (AMD EPYC)."]}